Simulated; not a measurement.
{"series": "2 F at the O vacancy of amorphous Al₂O₃ in a stack of amorphous Al₂O₃ on amorphous In₃GaZn₂O₈, by its depth at interface 1, amorphous In₃GaZn₂O₈ under amorphous Al₂O₃", "what_changes": "its depth, and with it the local bonds and strain, which differ from site to site", "about": "These values are gathered from the members' own records, and the series may have further members that aren't given here. A pair of members is compared in the methods that have both. The methods disagree on it if two put it in opposite orders, each by more than any stated margin, and it's otherwise too close to tell if one is within that margin. Signs are counted likewise. A percentage is null where the mean size is within the margin. Agreement between methods doesn't show that they're right.", "quantities": [{"quantity": "the binding energy against the free atoms or radicals, in eV, with the Fermi level at mid-gap in amorphous In₃GaZn₂O₈", "methods_and_checks": ["Plane-wave PAW DFT, with waves that fade out about a cutoff of 510 eV and end at 561, the one k-point (¼, ¼, ¼) and 0.01 eV of Gaussian smearing. The meta-GGA r²SCAN and the screened hybrid HSE06 each relaxed all the atoms, at a fixed lattice. The learned potential PET-MAD proposed the forms. Each defect is in its lowest held charge, and a group such as OH is whole unless a note says otherwise. A layer's band edges are calculated apart, in the same functional on a k-mesh, and lined up by the potential at its inner atoms. They are the bulk material's, and lack a thin layer's confinement, though a monolayer's are those of the lone sheet. A crystal's have r²SCAN's shift from spin–orbit coupling, which nothing else has, and a glass's lie in the tails of its bands. Against 10 measured activation energies of H₂'s reaction with dangling bonds and of the H's loss, with zero-point terms, HSE06 was 0.35 eV off on average (16% of their size). That missed our marks, but beat predicting no change between like cases. The others' mean misses were: HISS 0.36 eV (17%), r²SCAN 0.39 eV (18%). At the Si and Ge of a channel, its barriers counted from H₂ in the gas were on average 0.33 eV too low (21%), and its energies to free an H atom 0.48 eV too high (18%). Some of the measured barriers count from H₂ dissolved in the oxide, which could move that first error by 0.1 eV (6%) either way. Those are all in Si, SiGe, SiC or SiO₂, and no other material's, passivant's or step's energy was checked. r²SCAN's anharmonic X–H stretches were on average 2.6% from 12 measured ones, some of them on free surfaces. That failed our check, as it did no better between like cases than predicting no change. Against 10 measured levels of dangling bonds at Si and SiC under SiO₂, HSE06 was 0.58 eV off on average (28% of the gap). That failed our check, as it did no better between like cases than predicting no change. On Si its +1/0 levels were on average 0.31 eV too low (28%), and its 0/−1 levels 0.13 eV too high (12%). On SiC those of a C adatom over a second-layer C, which may not be the measured centre, were 2.01 eV too high (62%). Against 46 measured levels of main-group defects in bulk crystals, placed in the middle of such stacks' channels, HSE06 gave a value for 43, and was 0.13 eV off on average (7% of the gap). That missed our marks, but beat predicting no change between like cases. Against 24 measured levels of transition metals placed likewise, HSE06 was 0.18 eV off on average (13% of the gap). That passed our check. Against 9 measured levels in insulators, which are less surely assigned, HSE06 gave a value for 7, and was 0.54 eV off on average (8% of the insulator's calculated gap), mostly too low. That missed our marks, but beat predicting no change between like cases. Against 36 measured valence offsets at insulators, HSE06 was 0.73 eV off on average (36% of their size), mostly too low. That missed our marks, but beat predicting no change between like cases. HSE06's isotropic hyperfine couplings were a median of 22% from 9 measured ones. That missed our marks, but beat predicting no change between like cases."], "members": [{"member": "at a depth of 0.4 Å (O134, which was bonded to three Al)", "note": "At mid-gap HSE06 has the charge +2 when bare, and 0 with the passivant.", "HSE06": 5.6, "HISS": 5.58, "r²SCAN": 7.03}, {"member": "at a depth of 5.2 Å (O79, which was bonded to four Al)", "note": "At mid-gap HSE06 has the charge +2 when bare, and 0 with the passivant. Bare: In r²SCAN charge +2 lies 0.52 eV lower, by its relaxation alone, once the defect has moved to a site nearby, which isn't counted here. ", "HSE06": 7.1, "HISS": 7.17, "r²SCAN": 8.49}], "agreement": {"margin": 0.05, "all methods": {"on_each_member's_sign": {"agree": 2, "disagree": 0}, "on_each_pair's_order": {"agree": 1, "disagree": 0}}, "HISS against HSE06": {"on_each_member's_sign": {"agree": 2, "disagree": 0}, "on_each_pair's_order": {"agree": 1, "disagree": 0}, "mean_difference": 0.025, "mean_absolute_difference_as_percent_of_the_mean_size": 0.7, "mean_absolute_difference_in_changes_between_members_as_percent_of_their_mean_size": 6.0}, "r²SCAN against HSE06": {"on_each_member's_sign": {"agree": 2, "disagree": 0}, "on_each_pair's_order": {"agree": 1, "disagree": 0}, "mean_difference": 1.41, "mean_absolute_difference_as_percent_of_the_mean_size": 22.2, "mean_absolute_difference_in_changes_between_members_as_percent_of_their_mean_size": 2.7}}}, {"quantity": "the energy that passivation takes up, in eV, with atoms exchanged with their elements and the Fermi level at mid-gap in amorphous In₃GaZn₂O₈", "methods_and_checks": ["Plane-wave PAW DFT, with waves that fade out about a cutoff of 510 eV and end at 561, the one k-point (¼, ¼, ¼) and 0.01 eV of Gaussian smearing. The meta-GGA r²SCAN and the screened hybrid HSE06 each relaxed all the atoms, at a fixed lattice. The learned potential PET-MAD proposed the forms. Each defect is in its lowest held charge, and a group such as OH is whole unless a note says otherwise. A layer's band edges are calculated apart, in the same functional on a k-mesh, and lined up by the potential at its inner atoms. They are the bulk material's, and lack a thin layer's confinement, though a monolayer's are those of the lone sheet. A crystal's have r²SCAN's shift from spin–orbit coupling, which nothing else has, and a glass's lie in the tails of its bands. Against 10 measured activation energies of H₂'s reaction with dangling bonds and of the H's loss, with zero-point terms, HSE06 was 0.35 eV off on average (16% of their size). That missed our marks, but beat predicting no change between like cases. The others' mean misses were: HISS 0.36 eV (17%), r²SCAN 0.39 eV (18%). At the Si and Ge of a channel, its barriers counted from H₂ in the gas were on average 0.33 eV too low (21%), and its energies to free an H atom 0.48 eV too high (18%). Some of the measured barriers count from H₂ dissolved in the oxide, which could move that first error by 0.1 eV (6%) either way. Those are all in Si, SiGe, SiC or SiO₂, and no other material's, passivant's or step's energy was checked. r²SCAN's anharmonic X–H stretches were on average 2.6% from 12 measured ones, some of them on free surfaces. That failed our check, as it did no better between like cases than predicting no change. Against 10 measured levels of dangling bonds at Si and SiC under SiO₂, HSE06 was 0.58 eV off on average (28% of the gap). That failed our check, as it did no better between like cases than predicting no change. On Si its +1/0 levels were on average 0.31 eV too low (28%), and its 0/−1 levels 0.13 eV too high (12%). On SiC those of a C adatom over a second-layer C, which may not be the measured centre, were 2.01 eV too high (62%). Against 46 measured levels of main-group defects in bulk crystals, placed in the middle of such stacks' channels, HSE06 gave a value for 43, and was 0.13 eV off on average (7% of the gap). That missed our marks, but beat predicting no change between like cases. Against 24 measured levels of transition metals placed likewise, HSE06 was 0.18 eV off on average (13% of the gap). That passed our check. Against 9 measured levels in insulators, which are less surely assigned, HSE06 gave a value for 7, and was 0.54 eV off on average (8% of the insulator's calculated gap), mostly too low. That missed our marks, but beat predicting no change between like cases. Against 36 measured valence offsets at insulators, HSE06 was 0.73 eV off on average (36% of their size), mostly too low. That missed our marks, but beat predicting no change between like cases. HSE06's isotropic hyperfine couplings were a median of 22% from 9 measured ones. That missed our marks, but beat predicting no change between like cases."], "members": [{"member": "at a depth of 0.4 Å (O134, which was bonded to three Al)", "note": "At mid-gap HSE06 has the charge +2 when bare, and 0 with the passivant.", "HSE06": -4.05, "HISS": -4.29, "r²SCAN": -5.32}, {"member": "at a depth of 5.2 Å (O79, which was bonded to four Al)", "note": "At mid-gap HSE06 has the charge +2 when bare, and 0 with the passivant. Bare: In r²SCAN charge +2 lies 0.52 eV lower, by its relaxation alone, once the defect has moved to a site nearby, which isn't counted here. ", "HSE06": -5.55, "HISS": -5.88, "r²SCAN": -6.78}], "agreement": {"margin": 0.05, "all methods": {"on_each_member's_sign": {"agree": 2, "disagree": 0}, "on_each_pair's_order": {"agree": 1, "disagree": 0}}, "HISS against HSE06": {"on_each_member's_sign": {"agree": 2, "disagree": 0}, "on_each_pair's_order": {"agree": 1, "disagree": 0}, "mean_difference": -0.285, "mean_absolute_difference_as_percent_of_the_mean_size": 5.9, "mean_absolute_difference_in_changes_between_members_as_percent_of_their_mean_size": 6.0}, "r²SCAN against HSE06": {"on_each_member's_sign": {"agree": 2, "disagree": 0}, "on_each_pair's_order": {"agree": 1, "disagree": 0}, "mean_difference": -1.25, "mean_absolute_difference_as_percent_of_the_mean_size": 26.0, "mean_absolute_difference_in_changes_between_members_as_percent_of_their_mean_size": 2.7}}}]}